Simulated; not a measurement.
{"formula": "MnSO3·3H2O", "space_group": "P2_12_12_1", "property": "band gap", "method": {"name": "HSE06, without phonons or spin–orbit coupling", "program": "dft"}, "notes": ["Whether the gap is direct is judged in the zone of the magnetic cell, which is twice as large as the crystal's primitive cell and folds its bands.", "Excitations within a partly filled d shell can absorb light far below this gap.", "The remaining notes are on the crystal's structure and ground state.", "r²SCAN+U+rVV10 can choose the wrong magnetic order, or give one to a crystal that really has none."], "structure": {"cell": {"a": 5.587, "b": 9.466, "c": 9.603}, "sites": [["Mn", "4a", 0.2441, 0.1861, 0.2729], ["H", "4a", -0.0001, 0.7441, 0.5386], ["H", "4a", 0.0111, 0.6031, 0.6259], ["H", "4a", 0.0245, 0.4032, 0.1339], ["H", "4a", 0.1707, 0.972, 0.0659], ["H", "4a", 0.0628, 0.0382, 0.6167], ["H", "4a", 0.1803, 0.7914, 0.3476], ["S", "4a", 0.2393, 0.3421, 0.5615], ["O", "4a", -0.0107, 0.7069, 0.6348], ["O", "4a", 0.0073, 0.7996, 0.3666], ["O", "4a", 0.0106, 0.427, 0.599], ["O", "4a", 0.0566, 0.5778, 0.1342], ["O", "4a", 0.2152, 0.9895, 0.6325], ["O", "4a", 0.2242, 0.6286, 0.9057]], "relaxed_in": "r²SCAN+U+rVV10 (U = 1.7 eV on Mn)", "starting_structure": "a measured one from the Crystallography Open Database"}, "values": {"band_gap_eV": 6.06, "gap_type": "indirect, but nearly direct", "least_direct_gap_eV": 6.07, "sizes_of_the_largest_moments_within_atomic_spheres_μB": {"Mn": 4.28}}, "ground_state": {"method": "r²SCAN+U+rVV10", "program": "dft", "energy_above_hull_meV_per_atom": 30, "band_gap_eV": 4.89, "magnetic_order": "antiferromagnetic"}, "notes_on_the_results": {"on_the_method": {"known_error": "We have no test on such salts of divalent manganese, and in our tests on ten ionic halides without moments, to which it gave 4 to 6 eV, HSE06 was 1.1 to 2.6 eV narrower than the measured band gap."}}, "run_times": {"this_property": ["HSE06 single point with band energies (112 atoms, 6 k-points, bands at 6 k-points, spin-polarised): 2.4 min on 32 vCPUs (AMD EPYC)."]}}